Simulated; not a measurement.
{"formula": "NdCuSn", "space_group": "P6_3mc", "property": "orbital make-up of the electronic states", "method": {"name": "r²SCAN, with Löwdin's projections of the states", "program": "our DFT code", "known_error": "In our tests on 61 crystals, our DFT code and VASP agreed within 0.05 eV on a centre and 1 point on a share nine times in ten, but another choice of orbitals often changes a share by 10 to 60% of itself, and typically moves a centre by 0.1 eV, or by 0.3 for an early metal's d and 0.7 for a metal's p."}, "notes": ["Our DFT code projects the states on free atoms' orbitals, made orthogonal by Löwdin's method, and our own script averages over energy, so counts and shares are approximate.", "A shell's centre is the mean energy of the middle 80% of its filled states, over all its element's atoms, and its marks are the means around their 10% and 90% points. Its count includes its share of the bonds, so a formally empty shell has one too.", "Energies are from the Fermi level, and states are counted down to −12 eV, or −17 for Nd 5d, Sn 5s and Sn 5p. A shell may have gaps between its marks, so its centre is a mean and needn't be a level. Weight in a distant band can pull a mark far out, and the centre too.", "Densities of states are of both spins, and are converged to about 5%, except beside narrow peaks and in dips. Those at the Fermi level are averaged over about 0.1 eV, so beside a steep edge they take in its tail.", "The rest of the states lies in shells that aren't named, such as most elements' outer s, or in no orbital, as between the atoms. Most metals' empty p shells aren't projected on, so their neighbours' counts and shares take in part of that weight.", "The d shell of Nd is wide enough to take in part of the neighbours' states, so its weight in the filled states and at the Fermi level can be too high.", "These states are calculated without spin–orbit coupling, which would split Sn 5p.", "The remaining notes are on the crystal's structure and ground state.", "Nd is calculated as trivalent, with its 4f electrons held in the core, so their moment and levels are left out. Its PAW file is pslibrary's, regenerated with an added f projector that was set by agreement with VASP.", "The ground state's values with spin–orbit coupling are our DFT code's without it, plus the changes that VASP finds in r²SCAN, since our DFT code can't add it with our PAW files that hold 4f electrons in the core."], "values": {"filled_shells": {"Nd 5d": {"electrons_per_atom": 2.3, "centre_eV": -2.42, "lower_mark_eV": -6.4, "upper_mark_eV": -0.8}, "Cu 3d": {"electrons_per_atom": 9.7, "centre_eV": -3.2, "lower_mark_eV": -3.7, "upper_mark_eV": -2.5}, "Sn 5s": {"electrons_per_atom": 1.4, "centre_eV": -7.77, "lower_mark_eV": -8.5, "upper_mark_eV": -4.7}, "Sn 5p": {"electrons_per_atom": 3.2, "centre_eV": -2.37, "lower_mark_eV": -4.4, "upper_mark_eV": -1.0}}, "states_at_the_fermi_level_per_eV_per_atom": 0.14, "mean_states_per_eV_per_atom_in_ranges_from_the_fermi_level": {"−1.5 to 0 eV": 0.56, "−0.3 to 0 eV": 0.068, "0 to 0.3 eV": 0.32, "0 to 1.5 eV": 0.48}, "shares_at_the_fermi_level_percent": {"Nd 5d": 64, "Sn 5p": 19, "Cu 3d": 10, "the rest": 7}, "states_at_the_fermi_level_per_eV_per_atom_of_its_element": {"Nd 5d": 0.28, "Cu 3d": 0.042, "Sn 5s": 0.002, "Sn 5p": 0.083}}, "structure": {"cell": {"a": 4.577, "c": 7.684}, "sites": [["Nd", "2a", 0, 0, 0], ["Cu", "2b", "1/3", "2/3", 0.1933], ["Sn", "2b", "1/3", "2/3", 0.7673]], "relaxed_in": "r²SCAN", "starting_structure": "a calculated one from the Materials Project"}, "ground_state": {"method": "r²SCAN", "program": "our DFT code", "energy_above_hull_meV_per_atom": 0, "magnetic_order_without_4f_moments": "none"}, "notes_on_the_results": {"notes": ["Within 1.5 eV of the Fermi level the density of states, per eV and atom and averaged over about 0.1 eV, is highest (1.54) at −1.20 eV. It stays above half of that from −1.38 to −0.93 eV. Within 1.5 eV of the Fermi level it is lowest (0.059) at −0.15 eV."]}, "run_times": {"this_property": ["Our DFT code, r²SCAN single point with density of states (6 atoms, 405 k-points, 2,601-point k-mesh for the density of states): 43 s on 4 vCPUs (AMD EPYC)."]}}